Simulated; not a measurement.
{"formula": "BiSI", "space_group": "Pnma", "property": "Bader charges", "method": {"name": "r²SCAN+rVV10, with Bader's analysis of the density", "program": "our DFT code", "known_error": "In our tests on over 100 crystals, our DFT code's and VASP's mean charges of an element differed by 0.01 e in the median, and by about 0.3 e at most, in perchlorates, where our DFT code's match a calculation with all the electrons."}, "notes": ["A Bader charge is not an oxidation state: in a salt it's usually smaller, and in an alloy it also counts how the atoms share the space.", "Our own script averages the atoms' charges, and gives any maximum of the density on a bond between two like atoms of a non-metal or metalloid to those atoms.", "The values leave out spin–orbit coupling.", "The remaining notes are on the crystal's structure and ground state.", "Without spin–orbit coupling, the gap in r²SCAN+rVV10 of a compound of Pb, Bi or Po can be far wider than the real one, as it is in PbTe and Bi₂Te₃.", "With spin–orbit coupling a gap in r²SCAN+rVV10 is usually too narrow, so it needn't be nearer the real one than the gap without."], "caution": "The crystal's structure or ground state is in some doubt; see the notes after the results.", "values": {"mean_charges_e": {"Bi": 1.29, "S": -0.82, "I": -0.47}, "mean_basin_volumes_Å3": {"Bi": 24.1, "S": 26.9, "I": 41.7}}, "structure": {"cell": {"a": 8.578, "b": 4.174, "c": 10.357}, "sites": [["Bi", "4c", 0.1298, 0.25, 0.1232], ["S", "4c", 0.3409, 0.25, 0.4521], ["I", "4c", 0.5094, 0.25, 0.8287]], "relaxed_in": "r²SCAN+rVV10", "starting_structure": "a measured one from the Crystallography Open Database"}, "ground_state": {"method": "r²SCAN+rVV10", "program": "our DFT code", "energy_above_hull_meV_per_atom": 0, "magnetic_order": "none"}, "notes_on_the_results": {"notes": ["The remaining notes are on the crystal's structure and ground state.", "Only estimates put some other structures of this formula higher, so one may still be lower. They rest partly on a stored DFT result in our DFT code's r²SCAN, shifted by a fit to the scale of our DFT code's r²SCAN+rVV10, and partly on a structure that a learned potential relaxed, and DFT didn't."]}, "run_times": {"this_property": ["Our DFT code, r²SCAN+rVV10 single point with Bader charges (12 atoms, 120 k-points): 31 s on 4 vCPUs (AMD EPYC)."]}}